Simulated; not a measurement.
{"material": "amorphous Sc₀.₉Zr₀.₁O₁.₅₅ on 4H-SiC", "family": "amorphous insulators on GaN and silicon carbide", "design": {"channel": "4H-SiC", "host": "Sc", "guest": "Zr", "share": 0.1, "nitrogen": 0}, "what": "one periodic stack of partly crystallised Sc₀.₉Zr₀.₁O₁.₅₅ and 4H-SiC(0001), with two interfaces", "formula": "Sc36Zr4C120H24O74Si120", "method": "Quenched from the melt with the learned potential PET-MAD, and partly relaxed in r²SCAN with the channel's inner planes held. The barriers use this stack's line-up, HSE06 edges for the channel, and dielectric-dependent PBE0 edges for the vibrating glass. The channel is two mirrored halves, whose backs are capped with hydrogen and face each other across a gap.", "check_against_measurements": {"summary": "Barriers for holes were compared with 18 photoemission values from three groups, mostly of simple oxides on GaN. A change of insulator within one group's values was 0.63 eV off, against 1.03 eV for predicting no change, but among the metal oxides alone it was hardly better than predicting no change. Barriers for electrons failed the same check (1.6 eV off, no better than no change), and oxynitrides, the interface's own dipole and the other properties are unchecked.", "properties": {"barrier for holes": {"bar": "missed, with an error in a change of 0.63 eV, where 0.5 was allowed and predicting no change gives 1.03", "least_change_taken_as_resolved": "0.65 eV"}}, "failed": {"barrier for electrons": "an error in a change of 1.63 eV, against a bar of 0.50 and 1.60 for predicting no change"}}, "known_limit": "Against 12 measured cases on GaN and SiC, ten of this method's conduction edges were within about 0.8 eV, as often high as low. MgO's was about 3 eV too low, and that of an oxide of Al and Ti 1.5 eV too high. So a change in the barrier for electrons between insulators was no better than predicting none.", "caveats": ["By our own rule, a cell is partly crystallised if its cations' strongest Bragg peak is over half a perfect crystal's. Glassy ones have 0.15 to 0.4 of it, and some lie between.", "The hybrid's gaps of these glasses can miss those of real films by about 2 eV either way. Silica's is 9.9 eV against a measured 8.9 (Afanas'ev and Stesmans, 2000), and MgO's barriers on GaN are 2.3 eV for holes and 0.1 for electrons, against a measured 1.2 and 2.8 (Supardan and colleagues, 2019)."], "quench_ps": 14.1, "partly_crystallised": true, "strongest_bragg_peak_of_the_cations": 0.662, "barriers_ev": {"electrons": 0.475, "holes": 2.211}, "r2scan_gap_at_one_k_point_ev": 2.192, "largest_force_left_ev_angstrom": 0.168, "structure_from_learned_potential": {"lattice_angstrom": [[9.228, 5.328, 0.0], [-9.228, 5.328, 0.0], [0.0, 0.0, 43.51]], "sites_fractional": [["Si", 0.0009, 0.5035, 0.6306], ["Si", 0.1654, 0.8369, 0.6301], ["Si", 0.9996, 0.0026, 0.6299], ["Si", 0.166, 0.3362, 0.63], ["Si", 0.3301, 0.6692, 0.6292], ["Si", 0.3323, 0.1674, 0.6301], ["Si", 0.4993, 0.5034, 0.6288], ["Si", 0.6661, 0.8364, 0.628], ["Si", 0.4992, 0.0023, 0.6298], ["Si", 0.6667, 0.3359, 0.6296], ["Si", 0.8314, 0.6701, 0.6296], ["Si", 0.835, 0.1721, 0.6304], ["C", 0.1647, 0.6694, 0.6155], ["C", 0.3327, 0.0025, 0.6152], ["C", 0.1664, 0.169, 0.616], ["C", 0.3319, 0.5021, 0.6154], ["C", 0.4983, 0.8349, 0.6152], ["C", 0.4993, 0.3351, 0.6157], ["C", 0.6654, 0.6686, 0.6145], ["C", 0.8342, 0.0045, 0.6156], ["C", 0.6679, 0.1699, 0.6157], ["C", 0.8335, 0.5029, 0.6161], ["C", 0.998, 0.836, 0.6154], ["C", 0.001, 0.3372, 0.6155], ["Si", 0.1661, 0.667, 0.5721], ["Si", 0.3331, 0.0004, 0.5721], ["Si", 0.1665, 0.1669, 0.5722], ["Si", 0.3329, 0.5002, 0.5719], ["Si", 0.4993, 0.8335, 0.5718], ["Si", 0.4998, 0.3332, 0.572], ["Si", 0.6664, 0.6668, 0.5715], ["Si", 0.8338, 0.0011, 0.572], ["Si", 0.667, 0.1673, 0.5722], ["Si", 0.8335, 0.5005, 0.5723], ["Si", 0.9997, 0.8339, 0.572], ["Si", 0.0001, 0.334, 0.5721], ["C", 0.1667, 0.5, 0.5576], ["C", 0.3333, 0.8333, 0.5576], ["C", 0.1667, 1.0, 0.5576], ["C", 0.3333, 0.3333, 0.5576], ["C", 0.5, 0.6667, 0.5576], ["C", 0.5, 0.1667, 0.5576], ["C", 0.6667, 0.5, 0.5576], ["C", 0.8333, 0.8333, 0.5576], ["C", 0.6667, 1.0, 0.5576], ["C", 0.8333, 0.3333, 0.5576], ["C", 0.0, 0.6667, 0.5576], ["C", 0.0, 0.1667, 0.5576], ["Si", 0.1667, 0.5, 0.5141], ["Si", 0.3333, 0.8333, 0.5141], ["Si", 0.1667, 1.0, 0.5141], ["Si", 0.3333, 0.3333, 0.5141], ["Si", 0.5, 0.6667, 0.5141], ["Si", 0.5, 0.1667, 0.5141], ["Si", 0.6667, 0.5, 0.5141], ["Si", 0.8333, 0.8333, 0.5141], ["Si", 0.6667, 1.0, 0.5141], ["Si", 0.8333, 0.3333, 0.5141], ["Si", 0.0, 0.6667, 0.5141], ["Si", 0.0, 0.1667, 0.5141], ["C", 0.1667, 0.6667, 0.4996], ["C", 0.3333, 0.0, 0.4996], ["C", 0.1667, 0.1667, 0.4996], ["C", 0.3333, 0.5, 0.4996], ["C", 0.5, 0.8333, 0.4996], ["C", 0.5, 0.3333, 0.4996], ["C", 0.6667, 0.6667, 0.4996], ["C", 0.8333, 0.0, 0.4996], ["C", 0.6667, 0.1667, 0.4996], ["C", 0.8333, 0.5, 0.4996], ["C", 0.0, 0.8333, 0.4996], ["C", 0.0, 0.3333, 0.4996], ["Si", 0.1667, 0.6667, 0.4562], ["Si", 0.3333, 0.0, 0.4562], ["Si", 0.1667, 0.1667, 0.4562], ["Si", 0.3333, 0.5, 0.4562], ["Si", 0.5, 0.8333, 0.4562], ["Si", 0.5, 0.3333, 0.4562], ["Si", 0.6667, 0.6667, 0.4562], ["Si", 0.8333, 0.0, 0.4562], ["Si", 0.6667, 0.1667, 0.4562], ["Si", 0.8333, 0.5, 0.4562], ["Si", 0.0, 0.8333, 0.4562], ["Si", 0.0, 0.3333, 0.4562], ["C", 1.0, 0.5, 0.4419], ["C", 0.1667, 0.8333, 0.4419], ["C", 0.0, 0.0, 0.4419], ["C", 0.1667, 0.3333, 0.4419], ["C", 0.3333, 0.6667, 0.4419], ["C", 0.3333, 0.1667, 0.4419], ["C", 0.5, 0.5, 0.4419], ["C", 0.6667, 0.8333, 0.4419], ["C", 0.5, 1.0, 0.4419], ["C", 0.6667, 0.3333, 0.4419], ["C", 0.8333, 0.6667, 0.4419], ["C", 0.8333, 0.1667, 0.4419], ["Si", 1.0, 0.5, 0.3984], ["Si", 0.1667, 0.8333, 0.3984], ["Si", 0.0, 0.0, 0.3984], ["Si", 0.1667, 0.3333, 0.3984], ["Si", 0.3333, 0.6667, 0.3984], ["Si", 0.3333, 0.1667, 0.3984], ["Si", 0.5, 0.5, 0.3984], ["Si", 0.6667, 0.8333, 0.3984], ["Si", 0.5, 1.0, 0.3984], ["Si", 0.6667, 0.3333, 0.3984], ["Si", 0.8333, 0.6667, 0.3984], ["Si", 0.8333, 0.1667, 0.3984], ["C", 0.1667, 0.6667, 0.3839], ["C", 0.3333, 0.0, 0.3839], ["C", 0.1667, 0.1667, 0.3839], ["C", 0.3333, 0.5, 0.3839], ["C", 0.5, 0.8333, 0.3839], ["C", 0.5, 0.3333, 0.3839], ["C", 0.6667, 0.6667, 0.3839], ["C", 0.8333, 0.0, 0.3839], ["C", 0.6667, 0.1667, 0.3839], ["C", 0.8333, 0.5, 0.3839], ["C", 0.0, 0.8333, 0.3839], ["C", 0.0, 0.3333, 0.3839], ["H", 0.1667, 0.6667, 0.3593], ["H", 0.3333, 0.0, 0.3593], ["H", 0.1667, 0.1667, 0.3593], ["H", 0.3333, 0.5, 0.3593], ["H", 0.5, 0.8333, 0.3593], ["H", 0.5, 0.3333, 0.3593], ["H", 0.6667, 0.6667, 0.3593], ["H", 0.8333, 0.0, 0.3593], ["H", 0.6667, 0.1667, 0.3593], ["H", 0.8333, 0.5, 0.3593], ["H", 0.0, 0.8333, 0.3593], ["H", 0.0, 0.3333, 0.3593], ["Si", 0.004, 0.5027, 0.9975], ["Si", 0.1682, 0.8345, 0.9988], ["Si", 0.0022, 0.0014, 0.0002], ["Si", 0.1662, 0.3349, 0.0009], ["Si", 0.3366, 0.6685, 0.9997], ["Si", 0.3344, 0.169, 0.9997], ["Si", 0.5, 0.498, 0.0004], ["Si", 0.6711, 0.8326, 1.0], ["Si", 0.5035, 0.0043, 0.9985], ["Si", 0.6691, 0.3344, 0.999], ["Si", 0.8363, 0.6683, 0.9991], ["Si", 0.8385, 0.1672, 0.9977], ["C", 0.1699, 0.6688, 0.0137], ["C", 0.3353, 0.001, 0.0134], ["C", 0.1675, 0.1681, 0.0145], ["C", 0.3345, 0.5015, 0.0143], ["C", 0.5033, 0.8359, 0.0132], ["C", 0.5016, 0.3337, 0.0147], ["C", 0.6683, 0.6653, 0.0142], ["C", 0.8355, 0.0005, 0.0141], ["C", 0.6707, 0.1674, 0.0131], ["C", 0.8368, 0.5021, 0.013], ["C", 0.0022, 0.8345, 0.0139], ["C", 0.0, 0.3352, 0.0138], ["Si", 0.1672, 0.667, 0.0573], ["Si", 0.3339, 0.0001, 0.0573], ["Si", 0.1667, 0.1667, 0.0579], ["Si", 0.3333, 0.5003, 0.0579], ["Si", 0.5005, 0.8341, 0.0574], ["Si", 0.5003, 0.3334, 0.0578], ["Si", 0.6672, 0.6663, 0.0577], ["Si", 0.8337, 0.0003, 0.0576], ["Si", 0.6676, 0.1667, 0.0571], ["Si", 0.8341, 0.5004, 0.057], ["Si", 0.0004, 0.8333, 0.0576], ["Si", 0.9994, 0.3337, 0.0574], ["C", 0.1667, 0.5, 0.0722], ["C", 0.3333, 0.8333, 0.0722], ["C", 0.1667, 1.0, 0.0722], ["C", 0.3333, 0.3333, 0.0722], ["C", 0.5, 0.6667, 0.0722], ["C", 0.5, 0.1667, 0.0722], ["C", 0.6667, 0.5, 0.0722], ["C", 0.8333, 0.8333, 0.0722], ["C", 0.6667, 1.0, 0.0722], ["C", 0.8333, 0.3333, 0.0722], ["C", 0.0, 0.6667, 0.0722], ["C", 0.0, 0.1667, 0.0722], ["Si", 0.1667, 0.5, 0.1157], ["Si", 0.3333, 0.8333, 0.1157], ["Si", 0.1667, 1.0, 0.1157], ["Si", 0.3333, 0.3333, 0.1157], ["Si", 0.5, 0.6667, 0.1157], ["Si", 0.5, 0.1667, 0.1157], ["Si", 0.6667, 0.5, 0.1157], ["Si", 0.8333, 0.8333, 0.1157], ["Si", 0.6667, 1.0, 0.1157], ["Si", 0.8333, 0.3333, 0.1157], ["Si", 0.0, 0.6667, 0.1157], ["Si", 0.0, 0.1667, 0.1157], ["C", 0.1667, 0.6667, 0.1302], ["C", 0.3333, 0.0, 0.1302], ["C", 0.1667, 0.1667, 0.1302], ["C", 0.3333, 0.5, 0.1302], ["C", 0.5, 0.8333, 0.1302], ["C", 0.5, 0.3333, 0.1302], ["C", 0.6667, 0.6667, 0.1302], ["C", 0.8333, 0.0, 0.1302], ["C", 0.6667, 0.1667, 0.1302], ["C", 0.8333, 0.5, 0.1302], ["C", 0.0, 0.8333, 0.1302], ["C", 0.0, 0.3333, 0.1302], ["Si", 0.1667, 0.6667, 0.1736], ["Si", 0.3333, 0.0, 0.1736], ["Si", 0.1667, 0.1667, 0.1736], ["Si", 0.3333, 0.5, 0.1736], ["Si", 0.5, 0.8333, 0.1736], ["Si", 0.5, 0.3333, 0.1736], ["Si", 0.6667, 0.6667, 0.1736], ["Si", 0.8333, 0.0, 0.1736], ["Si", 0.6667, 0.1667, 0.1736], ["Si", 0.8333, 0.5, 0.1736], ["Si", 0.0, 0.8333, 0.1736], ["Si", 0.0, 0.3333, 0.1736], ["C", 1.0, 0.5, 0.188], ["C", 0.1667, 0.8333, 0.188], ["C", 0.0, 0.0, 0.188], ["C", 0.1667, 0.3333, 0.188], ["C", 0.3333, 0.6667, 0.188], ["C", 0.3333, 0.1667, 0.188], ["C", 0.5, 0.5, 0.188], ["C", 0.6667, 0.8333, 0.188], ["C", 0.5, 1.0, 0.188], ["C", 0.6667, 0.3333, 0.188], ["C", 0.8333, 0.6667, 0.188], ["C", 0.8333, 0.1667, 0.188], ["Si", 1.0, 0.5, 0.2315], ["Si", 0.1667, 0.8333, 0.2315], ["Si", 0.0, 0.0, 0.2315], ["Si", 0.1667, 0.3333, 0.2315], ["Si", 0.3333, 0.6667, 0.2315], ["Si", 0.3333, 0.1667, 0.2315], ["Si", 0.5, 0.5, 0.2315], ["Si", 0.6667, 0.8333, 0.2315], ["Si", 0.5, 1.0, 0.2315], ["Si", 0.6667, 0.3333, 0.2315], ["Si", 0.8333, 0.6667, 0.2315], ["Si", 0.8333, 0.1667, 0.2315], ["C", 0.1667, 0.6667, 0.246], ["C", 0.3333, 0.0, 0.246], ["C", 0.1667, 0.1667, 0.246], ["C", 0.3333, 0.5, 0.246], ["C", 0.5, 0.8333, 0.246], ["C", 0.5, 0.3333, 0.246], ["C", 0.6667, 0.6667, 0.246], ["C", 0.8333, 0.0, 0.246], ["C", 0.6667, 0.1667, 0.246], ["C", 0.8333, 0.5, 0.246], ["C", 0.0, 0.8333, 0.246], ["C", 0.0, 0.3333, 0.246], ["H", 0.1667, 0.6667, 0.2706], ["H", 0.3333, 0.0, 0.2706], ["H", 0.1667, 0.1667, 0.2706], ["H", 0.3333, 0.5, 0.2706], ["H", 0.5, 0.8333, 0.2706], ["H", 0.5, 0.3333, 0.2706], ["H", 0.6667, 0.6667, 0.2706], ["H", 0.8333, 0.0, 0.2706], ["H", 0.6667, 0.1667, 0.2706], ["H", 0.8333, 0.5, 0.2706], ["H", 0.0, 0.8333, 0.2706], ["H", 0.0, 0.3333, 0.2706], ["O", 0.4369, 0.2041, 0.7771], ["O", 0.9053, 0.7638, 0.7849], ["Sc", 0.4912, 0.1452, 0.6955], ["O", 0.7476, 0.5447, 0.8437], ["Sc", 0.4911, 0.2078, 0.9354], ["O", 0.6465, 0.6777, 0.7183], ["O", 0.0924, 0.7573, 0.9032], ["Sc", 0.2098, 0.6824, 0.8144], ["O", 0.8171, 0.6725, 0.6671], ["O", 0.9168, 0.9098, 0.8384], ["Sc", 0.1747, 0.6668, 0.9343], ["O", 0.78, 0.2757, 0.7756], ["O", 0.6316, 0.2318, 0.8417], ["O", 0.0056, 0.3509, 0.722], ["Sc", 0.7864, 0.8766, 0.8742], ["O", 0.8356, 0.0047, 0.7218], ["O", 0.897, 0.1146, 0.7763], ["O", 0.1677, 0.3349, 0.6682], ["O", 0.2419, 0.0071, 0.8438], ["Sc", 0.6371, 0.3294, 0.7572], ["Sc", 0.7044, 0.0675, 0.755], ["O", 0.5946, 0.4039, 0.9088], ["O", 0.3298, 0.0084, 0.7239], ["O", 0.2264, 0.2833, 0.9101], ["Sc", 0.0062, 0.3439, 0.7755], ["O", 0.216, 0.8547, 0.7882], ["Sc", 0.7121, 0.6559, 0.8095], ["O", 0.2088, 0.5295, 0.9027], ["O", 0.8107, 0.4923, 0.7239], ["Sc", 0.8341, 0.3431, 0.6975], ["O", 0.1576, 0.828, 0.9608], ["Zr", 0.3417, 0.8603, 0.7533], ["O", 0.1444, 0.2453, 0.8469], ["O", 0.9633, 0.3145, 0.8226], ["Sc", 0.1666, 0.5514, 0.7022], ["O", 0.6827, 0.8271, 0.7806], ["Sc", 0.3252, 0.4722, 0.9331], ["O", 0.3735, 0.8081, 0.905], ["O", 0.3232, 0.6662, 0.6671], ["Sc", 0.9198, 0.6224, 0.8749], ["O", 0.4979, 0.5047, 0.6669], ["O", 0.8192, 0.7255, 0.8997], ["O", 0.6718, 0.8253, 0.9622], ["Sc", 0.2829, 0.8922, 0.877], ["O", 0.0061, 0.0037, 0.9619], ["Sc", 0.9621, 0.1165, 0.8214], ["O", 0.0273, 0.5421, 0.7869], ["Sc", 0.2534, 0.1981, 0.7643], ["O", 0.0712, 0.7138, 0.8421], ["Sc", 0.7509, 0.1663, 0.8723], ["Zr", 0.546, 0.8654, 0.9336], ["Sc", 0.9517, 0.6379, 0.7575], ["O", 0.7572, 0.0397, 0.8399], ["O", 0.5196, 0.6635, 0.9134], ["O", 0.8963, 0.4244, 0.8683], ["Sc", 0.0763, 0.3932, 0.8681], ["O", 0.4037, 0.2711, 0.8336], ["O", 0.8592, 0.162, 0.9604], ["Sc", 0.4996, 0.7253, 0.6944], ["O", 0.4922, 0.4953, 0.9625], ["O", 0.3316, 0.1694, 0.6684], ["Sc", 0.2166, 0.145, 0.8778], ["O", 0.7456, 0.4971, 0.7846], ["O", 0.6678, 0.3396, 0.6681], ["O", 0.6614, 0.186, 0.7223], ["O", 0.5315, 0.0046, 0.7838], ["O", 0.8502, 0.1885, 0.6681], ["Sc", 0.999, 0.8443, 0.9328], ["Sc", 0.1548, 0.9692, 0.6992], ["O", 0.1613, 0.691, 0.7312], ["Zr", 0.0192, 0.1694, 0.9318], ["O", 0.9385, 0.2189, 0.8935], ["O", 0.9982, 0.0048, 0.6686], ["O", 0.3345, 0.1718, 0.9624], ["O", 0.3761, 0.0986, 0.8955], ["O", 0.2054, 0.344, 0.7819], ["Sc", 0.9963, 0.1748, 0.6988], ["O", 0.1596, 0.8451, 0.6669], ["Sc", 0.6675, 0.5166, 0.6972], ["O", 0.6102, 0.7522, 0.8457], ["Sc", 0.4157, 0.6642, 0.8736], ["O", 0.6686, 0.8363, 0.6655], ["O", 0.505, 0.5349, 0.7928], ["Sc", 0.4972, 0.6604, 0.7593], ["O", 0.66, 0.3289, 0.9621], ["Sc", 0.6605, 0.5942, 0.9315], ["O", 0.0217, 0.0096, 0.9017], ["O", 0.002, 0.4988, 0.6686], ["Sc", 0.8225, 0.4022, 0.8186], ["Sc", 0.9015, 0.9301, 0.7621], ["O", 0.5003, 0.3419, 0.7188], ["O", 0.3429, 0.6701, 0.9609], ["Sc", 0.4358, 0.1078, 0.8173], ["Sc", 0.5743, 0.8816, 0.8168], ["O", 0.4424, 0.4867, 0.8639], ["O", 0.0216, 0.5168, 0.9603], ["O", 0.9764, 0.846, 0.7255], ["O", 0.3694, 0.711, 0.7832], ["Zr", 0.3336, 0.4126, 0.8235], ["O", 0.5006, 0.0084, 0.6666], ["O", 0.1734, 0.1756, 0.72], ["O", 0.0918, 0.0457, 0.7874], ["O", 0.8379, 0.6798, 0.9608], ["Sc", 0.0723, 0.8818, 0.817], ["Sc", 0.3365, 0.3555, 0.6971], ["O", 0.6802, 0.975, 0.8989], ["O", 0.3459, 0.5362, 0.7186], ["O", 0.5075, 0.008, 0.9596], ["O", 0.1642, 0.3357, 0.9629], ["Sc", 0.565, 0.3852, 0.8642], ["Sc", 0.8238, 0.8394, 0.6957], ["O", 0.2508, 0.5444, 0.8398], ["O", 0.507, 0.8441, 0.7302], ["O", 0.3963, 0.8503, 0.8421]]}, "structure_after_r2scan": {"lattice_angstrom": [[9.228, 5.328, 0.0], [-9.228, 5.328, 0.0], [0.0, 0.0, 43.51]], "sites_fractional": [["Si", 0.0001, 0.5007, 0.6308], ["Si", 0.1649, 0.8341, 0.6304], ["Si", 0.9989, 0.9997, 0.63], ["Si", 0.1652, 0.3337, 0.6302], ["Si", 0.3294, 0.6667, 0.6295], ["Si", 0.3315, 0.1646, 0.6303], ["Si", 0.4987, 0.5009, 0.6291], ["Si", 0.6655, 0.8339, 0.6285], ["Si", 0.4986, 0.9993, 0.63], ["Si", 0.6658, 0.3331, 0.6298], ["Si", 0.8309, 0.6672, 0.6298], ["Si", 0.834, 0.169, 0.6305], ["C", 0.1642, 0.667, 0.6158], ["C", 0.3322, 0.0, 0.6154], ["C", 0.1657, 0.1667, 0.6162], ["C", 0.3314, 0.4999, 0.6157], ["C", 0.4979, 0.8325, 0.6155], ["C", 0.4987, 0.3328, 0.616], ["C", 0.6649, 0.6665, 0.6148], ["C", 0.8335, 0.0019, 0.6159], ["C", 0.6669, 0.1673, 0.6159], ["C", 0.8329, 0.5004, 0.6163], ["C", 0.9977, 0.8335, 0.6157], ["C", 0.0002, 0.3346, 0.6157], ["Si", 0.166, 0.6666, 0.5722], ["Si", 0.333, 0.0, 0.5722], ["Si", 0.1664, 0.1664, 0.5722], ["Si", 0.3328, 0.4998, 0.572], ["Si", 0.4992, 0.833, 0.572], ["Si", 0.4997, 0.3329, 0.5721], ["Si", 0.6663, 0.6664, 0.5717], ["Si", 0.8336, 0.0006, 0.5721], ["Si", 0.6669, 0.1668, 0.5722], ["Si", 0.8335, 0.5, 0.5723], ["Si", 0.9995, 0.8333, 0.5722], ["Si", 0.0001, 0.3337, 0.5722], ["C", 0.1667, 0.5, 0.5576], ["C", 0.3333, 0.8333, 0.5576], ["C", 0.1667, 1.0, 0.5576], ["C", 0.3333, 0.3333, 0.5576], ["C", 0.5, 0.6667, 0.5576], ["C", 0.5, 0.1667, 0.5576], ["C", 0.6667, 0.5, 0.5576], ["C", 0.8333, 0.8333, 0.5576], ["C", 0.6667, 1.0, 0.5576], ["C", 0.8333, 0.3333, 0.5576], ["C", 0.0, 0.6667, 0.5576], ["C", 0.0, 0.1667, 0.5576], ["Si", 0.1667, 0.5, 0.5141], ["Si", 0.3333, 0.8333, 0.5141], ["Si", 0.1667, 1.0, 0.5141], ["Si", 0.3333, 0.3333, 0.5141], ["Si", 0.5, 0.6667, 0.5141], ["Si", 0.5, 0.1667, 0.5141], ["Si", 0.6667, 0.5, 0.5141], ["Si", 0.8333, 0.8333, 0.5141], ["Si", 0.6667, 1.0, 0.5141], ["Si", 0.8333, 0.3333, 0.5141], ["Si", 0.0, 0.6667, 0.5141], ["Si", 0.0, 0.1667, 0.5141], ["C", 0.1667, 0.6667, 0.4996], ["C", 0.3333, 0.0, 0.4996], ["C", 0.1667, 0.1667, 0.4996], ["C", 0.3333, 0.5, 0.4996], ["C", 0.5, 0.8333, 0.4996], ["C", 0.5, 0.3333, 0.4996], ["C", 0.6667, 0.6667, 0.4996], ["C", 0.8333, 0.0, 0.4996], ["C", 0.6667, 0.1667, 0.4996], ["C", 0.8333, 0.5, 0.4996], ["C", 0.0, 0.8333, 0.4996], ["C", 0.0, 0.3333, 0.4996], ["Si", 0.1667, 0.6667, 0.4562], ["Si", 0.3333, 0.0, 0.4562], ["Si", 0.1667, 0.1667, 0.4562], ["Si", 0.3333, 0.5, 0.4562], ["Si", 0.5, 0.8333, 0.4562], ["Si", 0.5, 0.3333, 0.4562], ["Si", 0.6667, 0.6667, 0.4562], ["Si", 0.8333, 0.0, 0.4562], ["Si", 0.6667, 0.1667, 0.4562], ["Si", 0.8333, 0.5, 0.4562], ["Si", 0.0, 0.8333, 0.4562], ["Si", 0.0, 0.3333, 0.4562], ["C", 1.0, 0.5, 0.4419], ["C", 0.1667, 0.8333, 0.4419], ["C", 0.0, 0.0, 0.4419], ["C", 0.1667, 0.3333, 0.4419], ["C", 0.3333, 0.6667, 0.4419], ["C", 0.3333, 0.1667, 0.4419], ["C", 0.5, 0.5, 0.4419], ["C", 0.6667, 0.8333, 0.4419], ["C", 0.5, 1.0, 0.4419], ["C", 0.6667, 0.3333, 0.4419], ["C", 0.8333, 0.6667, 0.4419], ["C", 0.8333, 0.1667, 0.4419], ["Si", 1.0, 0.5, 0.3984], ["Si", 0.1667, 0.8333, 0.3984], ["Si", 0.0, 0.0, 0.3984], ["Si", 0.1667, 0.3333, 0.3984], ["Si", 0.3333, 0.6667, 0.3984], ["Si", 0.3333, 0.1667, 0.3984], ["Si", 0.5, 0.5, 0.3984], ["Si", 0.6667, 0.8333, 0.3984], ["Si", 0.5, 1.0, 0.3984], ["Si", 0.6667, 0.3333, 0.3984], ["Si", 0.8333, 0.6667, 0.3984], ["Si", 0.8333, 0.1667, 0.3984], ["C", 0.1667, 0.6667, 0.3839], ["C", 0.3333, 0.0, 0.3839], ["C", 0.1667, 0.1667, 0.3839], ["C", 0.3333, 0.5, 0.3839], ["C", 0.5, 0.8333, 0.3839], ["C", 0.5, 0.3333, 0.3839], ["C", 0.6667, 0.6667, 0.3839], ["C", 0.8333, 0.0, 0.3839], ["C", 0.6667, 0.1667, 0.3839], ["C", 0.8333, 0.5, 0.3839], ["C", 0.0, 0.8333, 0.3839], ["C", 0.0, 0.3333, 0.3839], ["H", 0.1667, 0.6667, 0.3593], ["H", 0.3333, 0.0, 0.3593], ["H", 0.1667, 0.1667, 0.3593], ["H", 0.3333, 0.5, 0.3593], ["H", 0.5, 0.8333, 0.3593], ["H", 0.5, 0.3333, 0.3593], ["H", 0.6667, 0.6667, 0.3593], ["H", 0.8333, 0.0, 0.3593], ["H", 0.6667, 0.1667, 0.3593], ["H", 0.8333, 0.5, 0.3593], ["H", 0.0, 0.8333, 0.3593], ["H", 0.0, 0.3333, 0.3593], ["Si", 0.0022, 0.5001, 0.9983], ["Si", 0.1665, 0.8319, 0.9994], ["Si", 0.0005, 0.9986, 0.001], ["Si", 0.1646, 0.3322, 0.0013], ["Si", 0.335, 0.6659, 0.0001], ["Si", 0.3332, 0.1668, 0.0004], ["Si", 0.4984, 0.4958, 0.0011], ["Si", 0.6694, 0.8307, 0.0007], ["Si", 0.5019, 0.0014, 0.9989], ["Si", 0.6665, 0.3317, 0.9992], ["Si", 0.8338, 0.6654, 0.9998], ["Si", 0.8369, 0.1648, 0.9985], ["C", 0.1687, 0.6667, 0.014], ["C", 0.334, 0.9988, 0.0136], ["C", 0.1663, 0.1661, 0.0148], ["C", 0.3329, 0.4991, 0.0145], ["C", 0.5016, 0.8337, 0.0136], ["C", 0.5004, 0.3318, 0.0151], ["C", 0.6666, 0.6636, 0.0146], ["C", 0.8341, 0.9983, 0.0146], ["C", 0.6692, 0.1656, 0.0132], ["C", 0.8347, 0.4993, 0.0133], ["C", 0.0005, 0.8319, 0.0143], ["C", 0.999, 0.333, 0.0142], ["Si", 0.1669, 0.6666, 0.0574], ["Si", 0.3335, 0.9995, 0.0574], ["Si", 0.1665, 0.1665, 0.058], ["Si", 0.3329, 0.4998, 0.0579], ["Si", 0.5001, 0.8337, 0.0575], ["Si", 0.5002, 0.333, 0.0579], ["Si", 0.6668, 0.6658, 0.0579], ["Si", 0.8333, 0.9999, 0.0578], ["Si", 0.6673, 0.1664, 0.0571], ["Si", 0.8336, 0.4997, 0.0571], ["Si", 1.0, 0.8329, 0.0577], ["Si", 0.9992, 0.3333, 0.0575], ["C", 0.1667, 0.5, 0.0722], ["C", 0.3333, 0.8333, 0.0722], ["C", 0.1667, 1.0, 0.0722], ["C", 0.3333, 0.3333, 0.0722], ["C", 0.5, 0.6667, 0.0722], ["C", 0.5, 0.1667, 0.0722], ["C", 0.6667, 0.5, 0.0722], ["C", 0.8333, 0.8333, 0.0722], ["C", 0.6667, 1.0, 0.0722], ["C", 0.8333, 0.3333, 0.0722], ["C", 0.0, 0.6667, 0.0722], ["C", 0.0, 0.1667, 0.0722], ["Si", 0.1667, 0.5, 0.1157], ["Si", 0.3333, 0.8333, 0.1157], ["Si", 0.1667, 1.0, 0.1157], ["Si", 0.3333, 0.3333, 0.1157], ["Si", 0.5, 0.6667, 0.1157], ["Si", 0.5, 0.1667, 0.1157], ["Si", 0.6667, 0.5, 0.1157], ["Si", 0.8333, 0.8333, 0.1157], ["Si", 0.6667, 1.0, 0.1157], ["Si", 0.8333, 0.3333, 0.1157], ["Si", 0.0, 0.6667, 0.1157], ["Si", 0.0, 0.1667, 0.1157], ["C", 0.1667, 0.6667, 0.1302], ["C", 0.3333, 0.0, 0.1302], ["C", 0.1667, 0.1667, 0.1302], ["C", 0.3333, 0.5, 0.1302], ["C", 0.5, 0.8333, 0.1302], ["C", 0.5, 0.3333, 0.1302], ["C", 0.6667, 0.6667, 0.1302], ["C", 0.8333, 0.0, 0.1302], ["C", 0.6667, 0.1667, 0.1302], ["C", 0.8333, 0.5, 0.1302], ["C", 0.0, 0.8333, 0.1302], ["C", 0.0, 0.3333, 0.1302], ["Si", 0.1667, 0.6667, 0.1736], ["Si", 0.3333, 0.0, 0.1736], ["Si", 0.1667, 0.1667, 0.1736], ["Si", 0.3333, 0.5, 0.1736], ["Si", 0.5, 0.8333, 0.1736], ["Si", 0.5, 0.3333, 0.1736], ["Si", 0.6667, 0.6667, 0.1736], ["Si", 0.8333, 0.0, 0.1736], ["Si", 0.6667, 0.1667, 0.1736], ["Si", 0.8333, 0.5, 0.1736], ["Si", 0.0, 0.8333, 0.1736], ["Si", 0.0, 0.3333, 0.1736], ["C", 1.0, 0.5, 0.188], ["C", 0.1667, 0.8333, 0.188], ["C", 0.0, 0.0, 0.188], ["C", 0.1667, 0.3333, 0.188], ["C", 0.3333, 0.6667, 0.188], ["C", 0.3333, 0.1667, 0.188], ["C", 0.5, 0.5, 0.188], ["C", 0.6667, 0.8333, 0.188], ["C", 0.5, 1.0, 0.188], ["C", 0.6667, 0.3333, 0.188], ["C", 0.8333, 0.6667, 0.188], ["C", 0.8333, 0.1667, 0.188], ["Si", 1.0, 0.5, 0.2315], ["Si", 0.1667, 0.8333, 0.2315], ["Si", 0.0, 0.0, 0.2315], ["Si", 0.1667, 0.3333, 0.2315], ["Si", 0.3333, 0.6667, 0.2315], ["Si", 0.3333, 0.1667, 0.2315], ["Si", 0.5, 0.5, 0.2315], ["Si", 0.6667, 0.8333, 0.2315], ["Si", 0.5, 1.0, 0.2315], ["Si", 0.6667, 0.3333, 0.2315], ["Si", 0.8333, 0.6667, 0.2315], ["Si", 0.8333, 0.1667, 0.2315], ["C", 0.1667, 0.6667, 0.246], ["C", 0.3333, 0.0, 0.246], ["C", 0.1667, 0.1667, 0.246], ["C", 0.3333, 0.5, 0.246], ["C", 0.5, 0.8333, 0.246], ["C", 0.5, 0.3333, 0.246], ["C", 0.6667, 0.6667, 0.246], ["C", 0.8333, 0.0, 0.246], ["C", 0.6667, 0.1667, 0.246], ["C", 0.8333, 0.5, 0.246], ["C", 0.0, 0.8333, 0.246], ["C", 0.0, 0.3333, 0.246], ["H", 0.1667, 0.6667, 0.2706], ["H", 0.3333, 0.0, 0.2706], ["H", 0.1667, 0.1667, 0.2706], ["H", 0.3333, 0.5, 0.2706], ["H", 0.5, 0.8333, 0.2706], ["H", 0.5, 0.3333, 0.2706], ["H", 0.6667, 0.6667, 0.2706], ["H", 0.8333, 0.0, 0.2706], ["H", 0.6667, 0.1667, 0.2706], ["H", 0.8333, 0.5, 0.2706], ["H", 0.0, 0.8333, 0.2706], ["H", 0.0, 0.3333, 0.2706], ["O", 0.4356, 0.1964, 0.7771], ["O", 0.9038, 0.754, 0.7856], ["Sc", 0.4894, 0.1386, 0.6954], ["O", 0.747, 0.5375, 0.8438], ["Sc", 0.4839, 0.1937, 0.936], ["O", 0.6475, 0.6716, 0.7186], ["O", 0.0868, 0.7464, 0.904], ["Sc", 0.2092, 0.6723, 0.8143], ["O", 0.8172, 0.6672, 0.6675], ["O", 0.9276, 0.9093, 0.8406], ["Sc", 0.1715, 0.6577, 0.9348], ["O", 0.7734, 0.2637, 0.7763], ["O", 0.6293, 0.2221, 0.8428], ["O", 0.0019, 0.3427, 0.7223], ["Sc", 0.7859, 0.8671, 0.8748], ["O", 0.8363, 0.998, 0.7222], ["O", 0.8899, 0.1023, 0.777], ["O", 0.1662, 0.3315, 0.6686], ["O", 0.246, 0.9995, 0.8435], ["Sc", 0.6351, 0.3222, 0.7569], ["Sc", 0.7003, 0.0585, 0.7547], ["O", 0.5785, 0.3855, 0.9089], ["O", 0.3279, 0.0025, 0.7244], ["O", 0.2203, 0.271, 0.9106], ["Sc", 0.0017, 0.3326, 0.7754], ["O", 0.2111, 0.8408, 0.7879], ["Sc", 0.7069, 0.6405, 0.8085], ["O", 0.2059, 0.52, 0.9034], ["O", 0.8082, 0.4843, 0.7244], ["Sc", 0.8321, 0.3365, 0.6972], ["O", 0.154, 0.8218, 0.9615], ["Zr", 0.3407, 0.8517, 0.7532], ["O", 0.1412, 0.2351, 0.848], ["O", 0.9585, 0.3032, 0.8232], ["Sc", 0.1648, 0.5423, 0.7017], ["O", 0.6804, 0.8128, 0.7811], ["Sc", 0.3232, 0.4619, 0.933], ["O", 0.369, 0.7982, 0.9053], ["O", 0.3231, 0.6615, 0.6675], ["Sc", 0.919, 0.615, 0.8747], ["O", 0.4971, 0.5009, 0.6673], ["O", 0.8145, 0.7114, 0.9002], ["O", 0.6693, 0.824, 0.9631], ["Sc", 0.2752, 0.8766, 0.8768], ["O", 0.0042, 0.9983, 0.9629], ["Sc", 0.9622, 0.1084, 0.8215], ["O", 0.0214, 0.5297, 0.7876], ["Sc", 0.2512, 0.1885, 0.764], ["O", 0.0752, 0.7083, 0.8429], ["Sc", 0.7491, 0.1552, 0.8725], ["Zr", 0.5413, 0.8559, 0.9342], ["Sc", 0.9536, 0.6316, 0.7575], ["O", 0.7566, 0.0272, 0.8406], ["O", 0.5168, 0.6538, 0.914], ["O", 0.8952, 0.417, 0.8687], ["Sc", 0.0735, 0.3842, 0.8689], ["O", 0.4032, 0.2634, 0.8336], ["O", 0.8568, 0.1578, 0.9613], ["Sc", 0.4991, 0.7177, 0.6944], ["O", 0.4903, 0.4922, 0.9632], ["O", 0.3306, 0.1647, 0.6688], ["Sc", 0.2044, 0.1274, 0.8792], ["O", 0.7422, 0.4875, 0.7851], ["O", 0.6659, 0.3342, 0.6685], ["O", 0.6597, 0.18, 0.7225], ["O", 0.5284, 0.9937, 0.7841], ["O", 0.8475, 0.1822, 0.6684], ["Sc", 0.9952, 0.8352, 0.9339], ["Sc", 0.1541, 0.9642, 0.699], ["O", 0.1603, 0.6788, 0.7319], ["Zr", 0.0139, 0.1616, 0.9332], ["O", 0.9347, 0.2104, 0.8943], ["O", 0.9974, 0.9999, 0.6689], ["O", 0.3331, 0.1686, 0.9632], ["O", 0.3561, 0.075, 0.898], ["O", 0.1963, 0.3281, 0.7828], ["Sc", 0.9939, 0.1681, 0.6984], ["O", 0.1596, 0.8398, 0.6673], ["Sc", 0.6673, 0.5101, 0.6968], ["O", 0.6116, 0.7416, 0.8461], ["Sc", 0.4144, 0.6563, 0.8736], ["O", 0.6681, 0.832, 0.6661], ["O", 0.4981, 0.523, 0.7929], ["Sc", 0.4942, 0.6497, 0.7592], ["O", 0.6536, 0.3262, 0.9622], ["Sc", 0.6561, 0.5777, 0.9318], ["O", 0.0119, 0.9975, 0.9032], ["O", 0.9998, 0.4938, 0.6689], ["Sc", 0.8199, 0.3914, 0.8188], ["Sc", 0.8983, 0.9194, 0.7622], ["O", 0.4989, 0.3362, 0.719], ["O", 0.3418, 0.6666, 0.9614], ["Sc", 0.4377, 0.1038, 0.8175], ["Sc", 0.5745, 0.87, 0.8171], ["O", 0.4387, 0.4782, 0.8641], ["O", 0.0184, 0.5114, 0.9611], ["O", 0.9764, 0.8391, 0.7258], ["O", 0.3681, 0.7014, 0.7832], ["Zr", 0.3278, 0.4007, 0.824], ["O", 0.4995, 0.0029, 0.667], ["O", 0.1712, 0.1695, 0.7199], ["O", 0.0895, 0.0358, 0.7872], ["O", 0.8329, 0.6737, 0.9615], ["Sc", 0.0736, 0.8744, 0.817], ["Sc", 0.3353, 0.3482, 0.6967], ["O", 0.6769, 0.9661, 0.8994], ["O", 0.3442, 0.5277, 0.719], ["O", 0.5053, 0.0019, 0.9602], ["O", 0.162, 0.3308, 0.9633], ["Sc", 0.5621, 0.3796, 0.8642], ["Sc", 0.824, 0.8333, 0.6955], ["O", 0.2471, 0.5342, 0.8403], ["O", 0.5065, 0.8351, 0.7307], ["O", 0.3959, 0.8337, 0.8426]]}, "definitions": "The barrier for holes is the channel's valence edge less the insulator's, and that for electrons is the insulator's conduction edge less the channel's. By our own rule, the glass's valence edge passes over one filled level for every 20 anions, which in oxides usually puts it 0.2 to 0.7 eV under the highest, and with nitrogen can put it further. Its conduction edge passes over up to as many empty levels that are spread over fewer than ten atoms.", "run_times": ["r²SCAN and HSE06 on the channel's crystal (8 atoms): 8 s on 16 vCPUs (Intel Xeon).", "melt, quench and vibrations of the glass with PET-MAD, 6 runs (102 atoms): 2,577 to 2,705 s each on 4 vCPUs (AMD EPYC).", "r²SCAN relaxation of the glass in the DFT code, 6 runs (102 atoms): 102 to 229 s each on 16 vCPUs (AMD EPYC, Intel Xeon).", "levels of the glass in the DFT code, once with HSE06 and twice with dielectric-dependent PBE0, 6 runs (102 atoms): 208 to 728 s each on 16 vCPUs (AMD EPYC, Intel Xeon).", "melt and quench of the insulator on the channel with PET-MAD, 10 runs (282 atoms): 1,263 to 1,778 s each on 16 vCPUs (AMD EPYC).", "r²SCAN relaxation of the stack in the DFT code, 10 runs (378 atoms): 177 to 737 s each on 16 vCPUs (AMD EPYC, Intel Xeon)."]}